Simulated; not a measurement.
{"film": "amorphous In–Ga–Zn oxide (In:Ga:Zn = 2:3:1)", "defect": "an oxygen vacancy", "method": "Plane-wave PAW DFT in VASP 6.6.1, with the potentials In_d, Ga_d_GW, Zn, O and H, at 450 eV, in a periodic amorphous cell of about 72 metal atoms, made self-consistent at the one k-point (¼, ¼, ¼). Each run begins with a rough one in PBEsol, which in a charged cell gives a BRMIX warning, as it starts from neutral atoms. Every run is a single point at a structure that r²SCAN relaxed in our DFT code, in a cell that a learned potential had quenched. A defect's structure is a minimum from a search about one site. It needn't be the lowest there, nor its charge the stable one. The cell has one defect for about 100 O, and a uniform background cancels any charge. Its O are matched to the perfect film's by the least movement, which also names any vacant site, and a distance from the defect is from the nearest of that site and its H. r²SCAN and LAK are meta-GGAs, and HSE06 is a screened hybrid. A hyperfine coupling, as ESR or ENDOR sees it, is between the cell's one unpaired electron and a nucleus, with the atoms at rest, scalar relativity and no spin–orbit coupling. It has an isotropic (Fermi contact) part and a dipolar one, and its principal values include both. The core's polarisation is included for O, and left out for the metals. The nuclear g-factors are 5.586 for ¹H, −0.758 for ¹⁷O, 1.231 for ¹¹⁵In, 1.344 for ⁶⁹Ga and 0.350 for ⁶⁷Zn, from PySCF's table. An atom's spin is that within its own sphere, so the atoms' spins add up to less than one, and H's small sphere holds only about 37% of a neutral H atom's. The spread is the share of the atoms over which the spin lies, by the participation ratio of their spins' sizes. The pattern's standard deviation is that in field of all the ESR lines together, resolved splittings included, from the couplings of all the cell's In, Ga and H, taken as those isotopes, over all directions, at a g of 2 and in a much greater field. It isn't one line's width, and where one nucleus gives most of it, ESR may see separate lines. In, Ga and Zn count as bonded to O within 2.65, 2.35 and 2.5 Å, and to H within 2.45, 2.2 and 2.25, and H to O within 1.3.", "film's_making": "The film is modelled by 8 cubic, periodic and stoichiometric cells of 174 atoms, with no surface and no hydrogen of their own. A learned potential cooled each from a melt, at 10 K/ps from 1,900 to 700 K, at no pressure. r²SCAN relaxed the cells to zero pressure, though a cube keeps a shear stress of about 1 GPa, and aged them: it put a vacancy (neutral, and +2) or a proton at each O, or a hydride beside each metal atom, relaxed, undid that and relaxed again, and kept any form that was over 0.04 eV lower with no O–O or metal–metal bond. A wider search can still find lower ones. A sputtered or ALD film isn't made so, and its structure may differ.", "known_errors": "Such a form is almost never the stable one, and many sites have none. Of about 2,100, 99% lay over the mean of the two neighbouring charges in HSE06, and a neutral H atom by 1.7 to 3.2 eV. In eight small radicals in r²SCAN, each element's largest principal values were on average within 3% of those of PySCF with all electrons. In another, whose spin lies in a p orbital of O, r²SCAN's isotropic part there was 50% too large, and HSE06's 4%. At a Zn with spin in its d shell, the core's term that is left out can exceed the isotropic coupling. In six defects' cells in r²SCAN, four k-points moved the largest isotropic coupling by at most 3%, though in three the gap closed, so a larger cell, which wasn't tried, might not hold the electron so. LAK's and HSE06's values are at r²SCAN's structure, and would differ at their own. No second code has repeated a film.", "lab_check": "Against the largest principal values at ten nuclei, of interstitial Zn in ZnSe, H in CaF₂, muonium in MgO and the radicals ZnH, GaO and InO, HSE06's median miss was 5%, with eight within 30%, which passes our bars of 15% and three quarters. r²SCAN's was 5%, and LAK's 6%. But the only Ga and In among them, in GaO and InO, were 46 and 68% too small in HSE06, 30 and 44% in r²SCAN, and 10 and 12% in LAK. We found no measured coupling of a vacancy, or in a film.", "series": "Hyperfine couplings: oxygen vacancies in amorphous In–Ga–Zn oxide (In:Ga:Zn = 2:3:1)", "cell": {"name": "cell 4, site 163, from a later search", "atoms_with_no_defect": "In24 Ga36 Zn12 O102", "side_Å": 13.04, "film's_density_g/cm³": 5.81}, "charge": "+1", "metals_about_the_vacant_site_in_the_perfect_film": "In2GaZn", "atoms_within_4_Å_of_the_defect_or_described_below,_by_their_numbers_in_this_cell,_xyz_in_Å": "the vacant site: 0.00 0.00 0.00; In 0: 1.02 0.91 1.26; Zn 68: 0.92 1.04 -1.75; In 19: 0.32 -2.13 -1.04; O 172: -1.67 -1.52 -0.81; O 105: 1.88 -0.75 -1.70; Ga 28: -2.64 -0.17 -0.10; O 162: 1.69 -2.02 0.58; O 79: -2.14 1.47 -0.81; O 128: 1.13 2.52 -0.53; O 127: -1.18 2.00 1.99; O 111: -0.48 0.59 -2.99; O 142: -2.62 -0.63 1.71; O 169: 1.17 -0.30 2.99; O 90: 3.23 0.87 0.59; Ga 27: -2.34 2.75 0.56; In 18: 3.52 -1.17 -0.12; O 101: -0.06 -3.22 2.24; Ga 52: -1.41 2.20 -2.93; Ga 56: -2.48 0.91 2.92; O 157: 1.71 2.41 2.62; O 84: -0.76 -2.31 -3.17; Ga 54: 0.15 4.10 -0.77", "about_this_form": ["In r²SCAN this form's highest filled level lies over the conduction edge or within 0.6 eV of it, so in a larger cell the band may take its electrons."], "electrons": "one more than O²⁻, OH⁻, H⁻ and H₂ need", "spin's_spread": {"r²SCAN": 0.034, "LAK": 0.031, "HSE06": 0.026}, "atom_with_the_most_spin_in_its_sphere": {"r²SCAN": "In 0", "LAK": "In 0", "HSE06": "In 0"}, "nuclei,_which_are_any_H_and_the_atoms_with_the_most_spin_or_contact_density": [{"nucleus": "¹¹⁵In of atom 0", "neighbours": "O at 2.11, 2.14, 2.31, 2.41 and 2.57 Å; nearest metal Zn at 3.01 Å", "from_the_defect_Å": 1.86, "in_the_perfect_film": "O at 2.03, 2.07, 2.10, 2.18 and 2.38 Å; nearest metal Zn at 2.97 Å", "spin_in_s,_p_and_d": {"r²SCAN": "0.185 0.073 0.000", "LAK": "0.200 0.080 -0.004", "HSE06": "0.221 0.073 0.002"}, "isotropic_coupling_MHz": {"r²SCAN": 5878, "LAK": 6068, "HSE06": 6372}, "principal_values_MHz": {"r²SCAN": [5805, 5807, 6022], "LAK": [5987, 5988, 6229], "HSE06": [6293, 6295, 6527]}}, {"nucleus": "¹⁷O of atom 128", "neighbours_(and_how_many_O_each_metal_has)": "Ga at 1.87 Å (4 O), Zn at 1.93 Å (4 O), Zn at 1.95 Å (4 O), In at 2.41 Å (5 O)", "from_the_defect_Å": 2.82, "in_the_perfect_film": "Ga at 1.87 Å (4 O), Zn at 1.93 Å (4 O), Zn at 2.00 Å (5 O), In at 2.38 Å (5 O)", "moved_from_there_Å": 0.05, "spin_in_s,_p_and_d": {"r²SCAN": "0.012 0.051 0.000", "LAK": "0.012 0.055 0.000", "HSE06": "0.013 0.052 0.000"}, "isotropic_coupling_MHz": {"r²SCAN": -115, "LAK": -117, "HSE06": -121}, "principal_values_MHz": {"r²SCAN": [-105, -105, -135], "LAK": [-107, -107, -136], "HSE06": [-110, -111, -143]}}, {"nucleus": "¹⁷O of atom 169", "neighbours_(and_how_many_O_each_metal_has)": "Zn at 1.95 Å (4 O), In at 2.11 Å (5 O), In at 2.15 Å (5 O), In at 2.22 Å (6 O)", "from_the_defect_Å": 3.22, "in_the_perfect_film": "Zn at 1.95 Å (4 O), In at 2.10 Å (5 O), In at 2.15 Å (5 O), In at 2.21 Å (6 O)", "moved_from_there_Å": 0.05, "spin_in_s,_p_and_d": {"r²SCAN": "0.006 0.042 0.000", "LAK": "0.006 0.045 0.000", "HSE06": "0.007 0.043 0.000"}, "isotropic_coupling_MHz": {"r²SCAN": -53.3, "LAK": -53.6, "HSE06": -56.5}, "principal_values_MHz": {"r²SCAN": [-44.9, -45.2, -69.9], "LAK": [-45.1, -45.5, -70.1], "HSE06": [-47.6, -47.9, -74.0]}}, {"nucleus": "⁶⁷Zn of atom 68", "neighbours": "O at 1.93, 1.93, 2.03 and 2.10 Å; nearest metal Ga at 2.74 Å", "from_the_defect_Å": 2.23, "in_the_perfect_film": "O at 1.94, 2.00, 2.07, 2.12 and 2.18 Å; nearest metal Ga at 2.78 Å", "spin_in_s,_p_and_d": {"r²SCAN": "0.005 0.004 0.008", "LAK": "0.004 0.003 0.009", "HSE06": "0.006 0.005 0.007"}, "isotropic_coupling_MHz": {"r²SCAN": 24.7, "LAK": 19.4, "HSE06": 24.9}, "principal_values_MHz": {"r²SCAN": [21.9, 23.9, 28.3], "LAK": [16.4, 18.4, 23.5], "HSE06": [22.2, 24.0, 28.6]}}, {"nucleus": "⁶⁹Ga of atom 54", "neighbours": "O at 1.80, 1.87, 1.87 and 1.89 Å; nearest metal Ga at 3.11 Å", "from_the_defect_Å": 4.17, "in_the_perfect_film": "O at 1.80, 1.87, 1.87 and 1.91 Å; nearest metal Ga at 3.13 Å", "moved_from_there_Å": 0.02, "spin_in_s,_p_and_d": {"r²SCAN": "0.005 0.003 0.001", "LAK": "0.004 0.003 0.001", "HSE06": "0.004 0.003 0.001"}, "isotropic_coupling_MHz": {"r²SCAN": 89.1, "LAK": 81.3, "HSE06": 78.3}, "principal_values_MHz": {"r²SCAN": [86.1, 86.6, 94.5], "LAK": [78.3, 78.7, 87.1], "HSE06": [75.3, 75.7, 83.9]}}, {"nucleus": "¹¹⁵In of atom 19", "neighbours": "O at 2.05, 2.09, 2.13, 2.18 and 2.39 Å; nearest metal Ga at 3.14 Å", "from_the_defect_Å": 2.39, "in_the_perfect_film": "O at 2.07, 2.12, 2.12, 2.21 and 2.24 Å; nearest metal Ga at 3.09 Å", "moved_from_there_Å": 0.26, "spin_in_s,_p_and_d": {"r²SCAN": "0.003 0.000 0.000", "LAK": "0.002 -0.001 0.000", "HSE06": "0.003 0.000 0.000"}, "isotropic_coupling_MHz": {"r²SCAN": 102, "LAK": 73, "HSE06": 87}, "principal_values_MHz": {"r²SCAN": [100, 101, 104], "LAK": [71, 72, 75], "HSE06": [85, 85, 90]}}], "ESR_pattern's_standard_deviation_mT": {"whole": {"r²SCAN": 603.5, "LAK": 622.9, "HSE06": 654.0}, "without_the_nucleus_that_adds_most": {"r²SCAN": 18.6, "LAK": 13.7, "HSE06": 14.9}}, "run_times": ["r²SCAN single point with spin, and hyperfine couplings, in VASP (173 atoms): 2,993 s on 16 vCPUs (AMD EPYC).", "LAK single point with spin, and hyperfine couplings, in VASP (173 atoms): 1,953 s on 16 vCPUs (Intel Xeon).", "HSE06 single point with spin, and hyperfine couplings, in VASP (173 atoms): 3,362 s on 32 vCPUs (AMD EPYC)."]}